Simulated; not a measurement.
{"material": "Fm-3m ErSb(100) on Pmmn Ag₃Sn(001)", "family": "joints between two conductors", "design": {"substrate": "Ag3Sn", "film": "ErSb", "fit": 1}, "method": "One abrupt interface between two stoichiometric slabs in vacuum, at 0 K, with the film strained to the substrate. Indices are on the axes of each space group's standard setting. Each crystal was relaxed beforehand in r²SCAN+rVV10 in VASP. The learned potential PET-MAD ranked its faces and endings, and with D3 chose the arrangement, and but for magnetic metals and some other magnets set the film's thinning and inner displacements and each slab's far face, which DFT holds as they are. r²SCAN+rVV10 in our DFT code (PAW, 480 eV, dipole correction) relaxed up to 6 Å on each side of the interface, and the same atoms of each slab alone, for up to three pairs of endings. The values are those of the pair with the highest work of separation less the cost of its two cuts, which is the potential's less what the bare slabs gain in DFT.", "check_against_measurements": {"summary": "The works were compared with published values for 30 pairs. The 6 pairs of solid elements, whose values rest on estimated surface energies, were 0.27 J/m² off (root mean square), but the 24 of a metal on a carbide, nitride or boride, mostly measured as liquid drops and then raised by 28% (the median by which the solid metals' calculated surface energies exceed their liquids' measured surface tensions), were 1.3 J/m² too high on average, and their differences hardly beat predicting none (1.15 against 1.26 J/m²). The work functions of 41 faces, nearly all of elements, were 0.31 eV off, and 0.11 eV too low on average. Works between other compounds, and the distance, are unchecked. About a fifth of the library was added after this comparison: most of its magnets, ordered alloys and semimetals, every crystal of over 24 atoms, and those with Pr, Nd or a noble gas.", "properties": {"work of separation": {"bar": "missed, with an error in a change of 1.18 J/m², against a bar of 0.45 and 1.44 for predicting no change", "least_change_taken_as_resolved": "1.45 J/m²"}, "contact potential": {"bar": "missed, with an error in a change of 0.41 eV, against a bar of 0.30 and 0.82 for predicting no change", "least_change_taken_as_resolved": "0.45 eV"}}}, "known_limit": "Where our DFT code holds a lanthanide's 4f shell in the core, it uses pslibrary's PAW files with an added f projector. That projector was set by agreement with VASP, so a repeat in VASP isn't wholly independent.", "warnings": ["The 4f electrons of Er are held in the core, as for a trivalent atom, by pslibrary's PAW files with an added f projector that was set by agreement with VASP.", "Nothing tests how far the two crystals would react in time, or whether this interface could be grown. Other faces, endings or oxygen contents can give very different values."], "caution": "Some of these results are doubtful; see the notes after them.", "substrate": {"formula": "Ag3Sn", "space_group": "Pmmn", "lattice_lengths_A": [4.764, 6.022, 5.165], "face": "(001)", "cells_in_the_ending": 1, "outer_planes_before_relaxing": "AgSn, Ag₂ at 0.9 Å, Ag₂ at 2.6 Å", "on_the_relaxed_bare_face": "each element's outermost atom lies at a depth of 0.0 Å for Sn and 0.2 Å for Ag", "bare_work_function_eV": 4.41}, "film": {"formula": "ErSb", "space_group": "Fm-3m", "lattice_lengths_A": [6.12, 6.12, 6.12], "face": "(100)", "cells_in_the_ending": 1, "outer_planes_before_relaxing": "ErSb, ErSb at 3.1 Å", "on_the_relaxed_bare_face": "each element's outermost atom lies at a depth of 0.0 Å for Sb and 0.3 Å for Er", "note": "The lattice lengths are the unstrained crystal's, and the bare levels the strained film's.", "bare_work_function_eV": 4.13}, "fit": "6 cells of ErSb(100) on 4 of Ag₃Sn(001), with [001] along [010], in 114.7 Å² and 144 atoms; the film is strained by +3.8% and −1.6% in the plane and +0.0% along its normal", "values": {"work_of_separation_J_per_m2": 1.05, "shortest_distance_across_A": 2.95, "contact_potential_eV": -0.29}, "standard_errors": {}, "definitions": {"work_of_separation_J_per_m2": "The energy to part the interface into two relaxed slabs, with the film still strained.", "shortest_distance_across_A": "The shortest distance between an atom of the substrate and one of the film.", "contact_potential_eV": "The film's work function less the substrate's, on the bare faces that join."}, "search": ["the learned potential PET-MAD, with D3's dispersion, relaxed 32 placings, and has a work of separation of 1.11 J/m² for this one", "Ag₃Sn ends, before relaxing and in one cell of its face, in AgSn, Ag₂ at 0.9 Å, Ag₂ at 2.6 Å", "ErSb ends, before relaxing and in one cell of its face, in ErSb, ErSb at 3.1 Å", "the potential has no spin, and was given Y in place of Er"], "other_endings": [], "bonding": "shortest distance across 2.95 Å (Sb–Ag, the film's atom first); contacts within 1.17 times their covalent radii and 0.7 Å of both atoms' shortest: Sb–Ag 5.2 per nm² at 2.95–3.15 Å, Sb–Sn 3.5 per nm² at 3.10–3.12 Å, Er–Sn 7.0 per nm² at 3.16–3.73 Å, Er–Ag 8.7 per nm² at 3.17–3.73 Å", "structure": {"cell_A": [[0.0, 6.022, 0.0], [-19.054, 0.0, 0.0], [0.0, 0.0, 40.32]], "symbols": "Sn Ag Ag Ag Ag Ag Ag Sn Sn Ag Ag Ag Ag Ag Ag Sn Sn Ag Ag Ag Ag Ag Ag Sn Sn Ag Ag Ag Ag Ag Ag Sn Sn Ag Ag Ag Ag Ag Ag Sn Sn Ag Ag Ag Ag Ag Ag Sn Sn Ag Ag Ag Ag Ag Ag Sn Sn Ag Ag Ag Ag Ag Ag Sn Sn Ag Ag Ag Ag Ag Ag Sn Sn Ag Ag Ag Ag Ag Ag Sn Sn Ag Ag Ag Ag Ag Ag Sn Sn Ag Ag Ag Ag Ag Ag Sn Er Sb Er Sb Er Sb Er Sb Er Sb Er Sb Er Sb Er Sb Er Sb Er Sb Er Sb Er Sb Er Sb Er Sb Er Sb Er Sb Er Sb Er Sb Er Sb Er Sb Er Sb Er Sb Er Sb Er Sb", "substrate_atoms": 96, "positions_from_the_learned_potential_A": [[-11.91, 0.0, 7.35], [-11.91, 3.01, 7.58], [-14.29, 1.47, 8.22], [-14.29, 4.55, 8.23], [-11.91, 1.47, 9.97], [-11.91, 4.54, 9.98], [-14.29, 6.02, 10.78], [-14.29, 3.01, 10.83], [-11.91, 0.0, 12.56], [-11.91, 3.01, 12.58], [-14.29, 1.5, 13.43], [-14.29, 4.52, 13.43], [-11.91, 1.51, 15.11], [-11.91, 4.52, 15.11], [-14.29, 0.0, 15.96], [-14.29, 3.01, 15.98], [-11.91, 5.92, 17.71], [-11.91, 2.91, 17.76], [-14.27, 1.42, 18.53], [-14.33, 4.47, 18.57], [-11.91, 1.31, 20.34], [-11.92, 4.4, 20.26], [-14.28, 5.94, 21.1], [-14.24, 2.97, 21.0], [-7.14, 0.0, 7.35], [-7.14, 3.01, 7.58], [-9.52, 1.47, 8.22], [-9.53, 4.55, 8.23], [-7.14, 1.47, 9.97], [-7.14, 4.54, 9.98], [-9.53, 6.02, 10.78], [-9.53, 3.01, 10.83], [-7.15, 0.0, 12.56], [-7.15, 3.01, 12.58], [-9.53, 1.5, 13.43], [-9.53, 4.52, 13.43], [-7.15, 1.51, 15.11], [-7.15, 4.52, 15.11], [-9.53, 0.0, 15.96], [-9.53, 3.01, 15.98], [-7.15, 0.01, 17.75], [-7.14, 3.02, 17.77], [-9.55, 1.42, 18.52], [-9.49, 4.47, 18.56], [-7.2, 1.52, 20.36], [-7.1, 4.53, 20.37], [-9.54, 5.95, 21.08], [-9.59, 2.97, 21.0], [-2.38, 0.0, 7.35], [-2.38, 3.01, 7.58], [-4.76, 1.47, 8.22], [-4.76, 4.55, 8.23], [-2.38, 1.47, 9.97], [-2.38, 4.54, 9.98], [-4.77, 6.02, 10.78], [-4.76, 3.01, 10.83], [-2.38, 0.0, 12.56], [-2.38, 3.01, 12.58], [-4.76, 1.5, 13.43], [-4.76, 4.52, 13.43], [-2.38, 1.51, 15.11], [-2.38, 4.52, 15.11], [-4.76, 0.0, 15.96], [-4.76, 3.01, 15.98], [-2.39, 0.12, 17.72], [-2.38, 3.13, 17.76], [-4.8, 1.57, 18.57], [-4.74, 4.62, 18.53], [-2.39, 1.65, 20.26], [-2.39, 4.74, 20.36], [-4.76, 0.1, 21.1], [-4.71, 3.08, 21.0], [-16.67, 0.0, 7.35], [-16.67, 3.01, 7.58], [-19.05, 1.47, 8.22], [-19.05, 4.55, 8.23], [-16.67, 1.47, 9.97], [-16.67, 4.54, 9.98], [-0.0, 6.02, 10.78], [-0.0, 3.01, 10.83], [-16.67, 0.0, 12.56], [-16.67, 3.01, 12.58], [0.0, 1.5, 13.43], [0.0, 4.52, 13.43], [-16.67, 1.51, 15.11], [-16.67, 4.52, 15.11], [0.0, 0.0, 15.96], [0.0, 3.01, 15.98], [-16.68, 0.01, 17.75], [-16.68, 3.02, 17.77], [-19.02, 1.57, 18.57], [-0.03, 4.62, 18.53], [-16.63, 1.51, 20.36], [-16.73, 4.53, 20.37], [-0.02, 0.11, 21.09], [-0.06, 3.08, 21.0], [-15.12, 4.54, 32.72], [-15.12, 1.53, 32.97], [-15.12, 1.53, 29.81], [-15.12, 4.54, 29.73], [-15.08, 4.57, 26.66], [-15.12, 1.56, 26.75], [-15.08, 1.58, 23.74], [-15.17, 4.62, 23.54], [-2.42, 4.54, 32.72], [-2.42, 1.53, 32.97], [-2.41, 1.53, 29.81], [-2.41, 4.54, 29.73], [-2.41, 4.55, 26.63], [-2.41, 1.54, 26.63], [-2.4, 1.54, 23.48], [-2.4, 4.57, 23.55], [-18.3, 1.53, 32.72], [-18.29, 4.54, 32.97], [-18.29, 4.54, 29.81], [-18.29, 1.53, 29.73], [-18.31, 1.52, 26.66], [-18.28, 4.53, 26.75], [-18.3, 4.49, 23.74], [-18.21, 1.46, 23.54], [-8.77, 4.54, 32.72], [-8.77, 1.53, 32.97], [-8.76, 1.53, 29.81], [-8.77, 4.54, 29.73], [-8.79, 4.56, 26.66], [-8.75, 1.56, 26.75], [-8.78, 1.57, 23.74], [-8.69, 4.61, 23.54], [-5.59, 1.53, 32.72], [-5.59, 4.54, 32.97], [-5.59, 4.54, 29.81], [-5.59, 1.53, 29.73], [-5.55, 1.51, 26.67], [-5.6, 4.53, 26.75], [-5.56, 4.49, 23.74], [-5.65, 1.46, 23.54], [-11.95, 1.53, 32.72], [-11.94, 4.54, 32.97], [-11.94, 4.54, 29.81], [-11.94, 1.53, 29.73], [-11.93, 1.53, 26.63], [-11.93, 4.54, 26.63], [-11.93, 4.53, 23.48], [-11.93, 1.51, 23.55]], "relaxed_positions_A": [[-11.91, 0.0, 7.35], [-11.91, 3.01, 7.58], [-14.29, 1.47, 8.22], [-14.29, 4.55, 8.23], [-11.91, 1.47, 9.97], [-11.91, 4.54, 9.98], [-14.29, 6.02, 10.78], [-14.29, 3.01, 10.83], [-11.91, 0.0, 12.56], [-11.91, 3.01, 12.58], [-14.29, 1.5, 13.43], [-14.29, 4.52, 13.43], [-11.91, 1.51, 15.11], [-11.91, 4.52, 15.11], [-14.29, 0.0, 15.96], [-14.29, 3.01, 15.98], [-11.91, 5.93, 17.77], [-11.91, 2.94, 17.78], [-14.26, 1.44, 18.57], [-14.33, 4.48, 18.62], [-11.91, 1.37, 20.42], [-11.91, 4.43, 20.33], [-14.3, 5.97, 21.12], [-14.26, 3.02, 21.06], [-7.14, 0.0, 7.35], [-7.14, 3.01, 7.58], [-9.52, 1.47, 8.22], [-9.53, 4.55, 8.23], [-7.14, 1.47, 9.97], [-7.14, 4.54, 9.98], [-9.53, 6.02, 10.78], [-9.53, 3.01, 10.83], [-7.15, 0.0, 12.56], [-7.15, 3.01, 12.58], [-9.53, 1.5, 13.43], [-9.53, 4.52, 13.43], [-7.15, 1.51, 15.11], [-7.15, 4.52, 15.11], [-9.53, 0.0, 15.96], [-9.53, 3.01, 15.98], [-7.15, 0.01, 17.77], [-7.15, 3.02, 17.77], [-9.56, 1.44, 18.56], [-9.5, 4.47, 18.62], [-7.21, 1.52, 20.35], [-7.09, 4.52, 20.35], [-9.52, 5.97, 21.12], [-9.56, 3.02, 21.05], [-2.38, 0.0, 7.35], [-2.38, 3.01, 7.58], [-4.76, 1.47, 8.22], [-4.76, 4.55, 8.23], [-2.38, 1.47, 9.97], [-2.38, 4.54, 9.98], [-4.77, 6.02, 10.78], [-4.76, 3.01, 10.83], [-2.38, 0.0, 12.56], [-2.38, 3.01, 12.58], [-4.76, 1.5, 13.43], [-4.76, 4.52, 13.43], [-2.38, 1.51, 15.11], [-2.38, 4.52, 15.11], [-4.76, 0.0, 15.96], [-4.76, 3.01, 15.98], [-2.38, 0.1, 17.78], [-2.38, 3.09, 17.78], [-4.8, 1.56, 18.62], [-4.73, 4.6, 18.57], [-2.39, 1.61, 20.33], [-2.38, 4.67, 20.43], [-4.77, 0.07, 21.12], [-4.74, 3.03, 21.06], [-16.67, 0.0, 7.35], [-16.67, 3.01, 7.58], [-19.05, 1.47, 8.22], [-19.05, 4.55, 8.23], [-16.67, 1.47, 9.97], [-16.67, 4.54, 9.98], [-0.0, 6.02, 10.78], [-0.0, 3.01, 10.83], [-16.67, 0.0, 12.56], [-16.67, 3.01, 12.58], [0.0, 1.5, 13.43], [0.0, 4.52, 13.43], [-16.67, 1.51, 15.11], [-16.67, 4.52, 15.11], [0.0, 0.0, 15.96], [0.0, 3.01, 15.98], [-16.67, 0.01, 17.77], [-16.67, 3.02, 17.77], [-19.02, 1.56, 18.62], [-0.03, 4.6, 18.56], [-16.62, 1.52, 20.35], [-16.73, 4.52, 20.36], [0.0, 0.07, 21.12], [-0.03, 3.02, 21.05], [-15.11, 4.54, 32.66], [-15.11, 1.53, 32.92], [-15.11, 1.53, 29.76], [-15.11, 4.54, 29.67], [-15.08, 4.54, 26.67], [-15.12, 1.53, 26.71], [-15.09, 1.57, 23.74], [-15.16, 4.6, 23.59], [-2.41, 4.54, 32.66], [-2.41, 1.53, 32.92], [-2.41, 1.53, 29.76], [-2.41, 4.54, 29.67], [-2.41, 4.55, 26.63], [-2.41, 1.54, 26.64], [-2.4, 1.57, 23.52], [-2.41, 4.6, 23.57], [-18.29, 1.53, 32.66], [-18.29, 4.54, 32.92], [-18.28, 4.54, 29.76], [-18.29, 1.53, 29.67], [-18.31, 1.53, 26.67], [-18.27, 4.54, 26.71], [-18.3, 4.49, 23.74], [-18.23, 1.46, 23.59], [-8.76, 4.54, 32.66], [-8.76, 1.53, 32.92], [-8.76, 1.53, 29.76], [-8.76, 4.54, 29.67], [-8.79, 4.54, 26.67], [-8.74, 1.53, 26.71], [-8.78, 1.57, 23.74], [-8.7, 4.6, 23.59], [-5.59, 1.53, 32.66], [-5.58, 4.54, 32.92], [-5.58, 4.54, 29.76], [-5.58, 1.53, 29.67], [-5.55, 1.53, 26.67], [-5.59, 4.54, 26.71], [-5.57, 4.49, 23.74], [-5.64, 1.46, 23.59], [-11.94, 1.53, 32.66], [-11.94, 4.54, 32.92], [-11.93, 4.54, 29.76], [-11.93, 1.53, 29.67], [-11.93, 1.52, 26.63], [-11.93, 4.53, 26.64], [-11.93, 4.49, 23.52], [-11.93, 1.46, 23.57]], "largest_force_eV_per_A": 0.014}, "notes_on_the_results": {"warnings": ["ErSb has few states at its Fermi level, which its faces, strain or doping can therefore move, and it's calculated without spin–orbit coupling."]}, "run_times": ["structure search with the learned potential PET-MAD and D3 (144 atoms): 102 s on 16 vCPUs (Intel Xeon).", "r²SCAN+rVV10 relaxation of a slab in our DFT code, 3 runs (48 to 144 atoms): 85 to 1,722 s each on 16 vCPUs (Intel Xeon).", "r²SCAN+rVV10 single point of a slab in our DFT code, 2 runs (96 to 144 atoms): 249 to 575 s each on 60 vCPUs (Intel Xeon).", "r²SCAN+rVV10 single point of a slab in our DFT code (48 atoms): 65 s on 16 vCPUs (Intel Xeon)."]}